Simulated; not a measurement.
{"formula": "MgCrP2O7", "space_group": "C2", "property": "refractive index and optical absorption", "method": {"name": "r²SCAN+U by independent particles, moved to HSE06's gap, without excitons, local fields, phonons or spin–orbit coupling", "program": "dft", "known_error": "We have no test on magnets, and in our tests on 54 other crystals with direct gaps over 1.2 eV, it missed the refractive index measured below the gap by 3% on average."}, "notes": ["In a magnet one shift for all transitions is crude, and those within an ion's own shell, which colour many such crystals, are missing.", "The onsets share the error of HSE06's gap. In our tests on 44 magnetic insulators of 3d metals, HSE06 missed the measured gap, mostly an edge of absorption, by 0.7 eV on average, and was usually too wide.", "The remaining notes are on the crystal's structure and ground state.", "In our tests on oxides, the gap in r²SCAN with a U missed measured ones by 0.5 eV on average, and was about as often too wide as too narrow.", "r²SCAN+U can choose the wrong magnetic order, or give one to a crystal that really has none."], "caution": "The crystal's structure or ground state is in some doubt; see the notes after the results.", "structure": {"cell": {"a": 6.637, "b": 8.337, "c": 4.529, "beta": 105.02}, "sites": [["Mg", "2a", 0, 0, 0], ["Cr", "2a", 0, 0.3773, 0], ["P", "4c", 0.208, 0.677, 0.4098], ["O", "2b", 0, 0.6277, 0.5], ["O", "4c", 0.1268, 0.1865, 0.284], ["O", "4c", 0.1859, 0.8339, 0.2429], ["O", "4c", 0.2372, 0.5343, 0.2115]], "relaxed_in": "r²SCAN+U (U = 1 eV on Cr)", "starting_structure": "a calculated one from the Materials Project"}, "values": {"refractive_index_at_long_wavelengths": 1.65, "electronic_permittivity": 2.71, "refractive_index_at_589_nm": 1.66, "refractive_index_at_589_nm_by_polarisation": {"at 33° from a": 1.64, "at 48° from c": 1.66, "along b": 1.67}, "birefringence_at_long_wavelengths": 0.029, "birefringence_at_589_nm": 0.031, "abbe_number": 73, "onset_of_direct_absorption_at_1_per_μm_eV": 4.32, "onset_above_band_gap_eV": 0.18, "onset_of_direct_absorption_at_10_per_μm_eV": 8.25, "direct_absorption_at_589_nm_per_μm": 0, "efficiency_of_an_ideal_solar_cell_0.5_μm_thick_by_direct_absorption_percent": 0.0}, "ground_state": {"method": "r²SCAN+U", "program": "dft", "energy_above_hull_meV_per_atom": 25, "magnetic_order": "antiferromagnetic", "kind_of_order_is_decided_in_this_method": false}, "notes_on_the_results": {"notes": ["Every transition is moved up by 1.93 eV, which makes the least direct gap 4.20 eV, as in HSE06. The band gap in HSE06 is 4.14 eV, and without phonons nothing is absorbed between the two.", "The transition across r²SCAN+U's least direct gap is forbidden or nearly so: its Kane energy 2|p|²/m is under 0.01 eV. No transition at that point up to 3.0 eV higher has a mean Kane energy of 1 eV.", "Some polarisation reaches 1 per μm at 4.23 eV, and each has done so by 4.88 eV. But they don't all reach it at once until 6.90 eV.", "Up to 11 eV, the mean ε₂, smoothed, has peaks of 0.21 at 5.0 eV, 0.76 at 8.5 eV and 1.9 at 10.7 eV.", "The remaining notes are on the crystal's structure and ground state.", "Another structure of this formula, one from the Materials Project in space group P-1, lies 14 meV per atom below the crystal.", "The magnetic order is undecided, since the lowest states are too close to rank with confidence."]}, "run_times": {"this_property": ["HSE06 single point with band energies (22 atoms, 36 k-points, bands at 4 k-points, spin-polarised): 69 s on 16 vCPUs (AMD EPYC).", "r²SCAN+U single point with independent-particle optics, 2 runs (22 atoms, 192 k-points, spin-polarised): 46 s (1 k-point for the optics, 40 empty bands) and 19 min (67 empty bands) on 16 vCPUs (AMD EPYC).", "Together these used 5.6 vCPU-hours."]}}